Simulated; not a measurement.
{"formula": "SrLa4Te5", "space_group": "I4/mmm", "property": "electric field gradients and quadrupole couplings", "method": {"name": "r²SCAN+rVV10", "program": "dft", "known_error": "In our tests on 74 crystals, 83 quadrupole couplings of various elements lay typically 10% from the measured ones, and within 25% four times in five, though small ones can be far off."}, "notes": ["The gradients are for atoms at rest. Vzz is the tensor's principal value of largest size. A coupling is the size of eQVzz/h, for the isotope's tabulated quadrupole moment Q (Stone, IAEA, INDC(NDS)-0833, 2021). A site's number counts its element's sites in the structure's order.", "Spin–orbit coupling is left out, which can move the gradients at and beside Te. In our tests it moved some heavy elements' by next to nothing, and Bi's in Bi₂Se₃ by over half."], "caution": "Some of these results are doubtful; see the notes after them.", "structure": {"cell": {"a": 4.585, "c": 32.529}, "sites": [["Sr", "2a", 0, 0, 0], ["La", "4e", 0, 0, 0.2004], ["La", "4e", 0, 0, 0.3984], ["Te", "2b", 0, 0, 0.5], ["Te", "4e", 0, 0, 0.1003], ["Te", "4e", 0, 0, 0.2996]], "relaxed_in": "r²SCAN+rVV10", "starting_structure": "a calculated one from the Alexandria database"}, "values": {"sites": {"Sr": {"Vzz_1e21_V_per_m2": 1.37, "asymmetry": 0.0, "isotope": "87Sr", "quadrupole_coupling_size_MHz": 10.1, "highest_NQR_line_MHz": 1.68}, "La1": {"Vzz_1e21_V_per_m2": -0.49, "asymmetry": 0.0, "Vzz_axis": "along c (towards a neighbouring Te)", "isotope": "139La", "quadrupole_coupling_size_MHz": 2.43, "highest_NQR_line_MHz": 0.52}, "La2": {"Vzz_1e21_V_per_m2": 0.85, "asymmetry": 0.0, "Vzz_axis": "along c (towards a neighbouring Te)", "isotope": "139La", "quadrupole_coupling_size_MHz": 4.23, "highest_NQR_line_MHz": 0.907}, "Te1": {"Vzz_1e21_V_per_m2": 4.97, "asymmetry": 0.0}, "Te2": {"Vzz_1e21_V_per_m2": null}, "Te3": {"Vzz_1e21_V_per_m2": -0.8, "asymmetry": 0.0}}}, "ground_state": {"method": "r²SCAN+rVV10", "program": "dft", "energy_above_hull_meV_per_atom": 15, "magnetic_order": "none"}, "notes_on_the_results": {"notes": ["In 10²¹ V/m², Vzz comes out as −0.09 (asymmetry 0.00) at Te2. That isn't given as a value, since it changes much with the k-points.", "At La1, a coarser mesh of k-points changes the gradient by 8%.", "At La2, a coarser mesh of k-points changes the gradient by 9%.", "At Sr, Te1 and Te3, a coarser mesh of k-points may change the gradient by up to a quarter, or by 0.04 × 10²¹ V/m² where it is small."]}, "run_times": {"this_property": ["r²SCAN+rVV10 single point with electric field gradients, 2 runs (10 atoms): 22 s (675 k-points) and 31 s (1,323 k-points) on 16 vCPUs (AMD EPYC)."]}}